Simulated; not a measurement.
{"material": "amorphous Zr₅₈Ta₃₆Ti₆ oxide", "family": "amorphous high-κ oxides", "design": {"base": "Zr", "second": "Ta", "second_percent": 36, "third": "Ti", "third_percent": 6, "fourth": null, "fourth_percent": 0, "nitrogen": 0}, "nominal_atomic_percent": {"O": 68.55, "Ta": 11.32, "Ti": 1.89, "Zr": 18.24}, "method": "One cell of this glass, which learned potentials quenched from the melt and DFT then relaxed. One cell's values scatter about the glass's. Springs kept the hot anions from pairing. So fast a quench leaves more disorder than a real glass has, and the composition may really crystallise or unmix. VASP then calculated the cells in r²SCAN+rVV10 at one k-point, without spin. A learned potential proposes how the ions follow a strain or a field, and directions in which it slides are pinned. That can leave one cell's modulus a fifth too high. The moduli are Voigt's averages, an upper bound. Neighbours are counted within 1.32 times the cation's usual distance to its three nearest anions, and their means are over the cations. The mean bond length averages each kind of bond's median. The formation energy is from the elements' crystals and molecules, with no correction. The electrons' responses are plain r²SCAN's. The spectrum is of independent electrons on a finer mesh, with the empty bands raised by HSE06's shift. Tauc's line is fitted where α is 30,000 to 200,000 per cm, and no gap is given where it ends well below the cells' lowest transitions. The index is at 633 nm, from ε∞ in a finite field, with that spectrum's dispersion.", "check_against_measurements": {"summary": "Against measurements on dense films and bulk glasses of oxides and oxynitrides, this method's mean error, and its root-mean-square error in a change, were: density 1% low and 5% (45 cases); Young's modulus 18% low and 21% (29 cases); index 1% high and 3% (34 cases); dielectric constant κ 3% low and 37% (76 cases); Tauc gap 13% low and 23% (31 cases, and 1 with no value). Over amorphous materials of all sorts, they were 1% high and 2% for 50 bond lengths, and 1% high and 13% for 53 coordination numbers. No formation energy or thermal conductivity was compared.", "properties": {"density": {"bar": "met", "least_change_taken_as_resolved": "12%"}, "Young's modulus": {"bar": "missed, with an error in a change of 21% (23% among films), against a bar of 11% and 64% for predicting no change", "least_change_taken_as_resolved": "26%"}, "refractive index": {"bar": "missed, with an error in a change of 4.1% among films, against a bar of 3.5% and 19% for predicting no change", "least_change_taken_as_resolved": "7%"}, "dielectric constant κ": {"bar": "missed, with an error in a change of 37% (45% among films), against a bar of 15% and 90% for predicting no change", "least_change_taken_as_resolved": "57%"}, "Tauc gap": {"bar": "missed, with an error in a change of 23%, against a bar of 9% and 39% for predicting no change", "least_change_taken_as_resolved": "26%"}, "mean bond length": {"bar": "missed, with an error in a change of 2.7% among films, against a bar of 2% and 22% for predicting no change", "least_change_taken_as_resolved": "4%"}, "mean coordination number": {"bar": "missed, with an error in a change of 13% (15% among films), against a bar of 10% and 69% for predicting no change", "least_change_taken_as_resolved": "17%"}}}, "known_limit": "In the comparison with measurements, five of nine films with much La or Zr had a calculated κ of 1.6 to 1.8 times the measured one, though two of LaLuO₃ had a third too little. So a rise in κ that comes from adding either may not be real.", "atoms_in_the_cell": {"O": 67, "Ta": 10, "Ti": 2, "Zr": 19}, "density_g_per_cm3": 6.175, "youngs_modulus_gpa": 101.183, "mean_coordination": 6.387, "mean_bond_length_angstrom": 2.075, "formation_energy_ev_per_atom": -3.399, "static_dielectric_constant": 23.52, "refractive_index": 2.169, "tauc_gap_ev": 4.38, "bulk_modulus_gpa": 105.721, "shear_modulus_gpa": 37.741, "electronic_dielectric_constant": 4.526, "hse06_gap_between_levels_at_gamma_ev": 4.188, "failures": [], "structure_from_the_learned_potential": {"cubic_cell_side_angstrom": 10.835, "positions_angstrom": {"O": [[5.798, 0.58, 10.301], [4.623, 0.047, 1.703], [7.811, 2.881, 7.704], [0.003, 5.991, 7.202], [2.724, 7.118, 4.107], [5.864, 8.695, 0.062], [9.644, 1.604, 4.537], [4.52, 4.922, 3.444], [5.234, 4.397, 9.349], [2.054, 9.616, 0.453], [7.024, 2.976, 10.084], [7.693, 3.146, 5.097], [4.019, 8.961, 5.882], [4.518, 0.85, 5.507], [1.242, 0.355, 5.293], [1.242, 8.411, 6.08], [5.497, 10.817, 7.702], [10.321, 4.317, 0.651], [8.321, 9.285, 1.28], [1.895, 0.67, 7.693], [10.769, 8.368, 3.89], [9.702, 8.563, 6.879], [0.833, 10.738, 2.675], [8.821, 6.358, 1.368], [3.915, 3.546, 5.587], [1.451, 3.182, 4.772], [7.372, 0.578, 5.735], [5.912, 4.543, 6.997], [0.345, 2.419, 9.828], [7.673, 9.427, 8.879], [10.122, 3.375, 6.537], [9.199, 7.459, 9.36], [5.287, 7.821, 2.481], [2.707, 3.809, 9.805], [9.192, 6.656, 4.178], [9.791, 0.583, 7.212], [10.595, 8.123, 0.64], [5.892, 2.75, 3.499], [8.362, 6.486, 6.401], [4.634, 3.179, 1.088], [1.515, 2.265, 1.556], [5.981, 5.878, 0.587], [2.698, 5.664, 6.36], [7.024, 0.537, 2.681], [8.941, 0.782, 10.543], [7.689, 3.443, 1.692], [5.559, 9.852, 4.06], [7.616, 8.42, 3.511], [6.987, 5.434, 3.788], [2.94, 1.428, 3.49], [9.741, 2.069, 2.061], [0.845, 6.118, 10.386], [8.773, 4.767, 9.582], [3.131, 9.481, 3.147], [0.602, 5.62, 4.854], [6.859, 6.478, 8.651], [1.86, 8.327, 8.537], [0.109, 9.803, 9.374], [4.629, 8.549, 8.65], [1.953, 4.96, 2.292], [6.939, 8.597, 6.336], [3.022, 1.205, 10.411], [5.402, 6.847, 5.149], [3.831, 6.238, 8.453], [1.884, 3.303, 7.357], [3.149, 7.246, 0.056], [3.999, 2.319, 8.189]], "Ta": [[1.97, 2.077, 9.05], [10.408, 7.112, 5.689], [5.958, 10.262, 5.998], [4.294, 8.107, 4.015], [5.858, 9.863, 9.322], [1.548, 8.077, 10.404], [7.066, 4.349, 8.678], [9.773, 6.08, 10.628], [8.823, 1.978, 6.345], [7.313, 7.033, 4.801]], "Ti": [[0.664, 4.477, 6.388], [8.044, 7.682, 7.867]], "Zr": [[4.958, 6.875, 10.058], [3.833, 4.353, 7.674], [5.851, 4.168, 5.008], [3.114, 7.602, 7.136], [9.215, 9.711, 10.32], [0.374, 10.007, 7.415], [9.013, 2.726, 0.169], [1.514, 9.507, 4.225], [5.897, 4.492, 1.917], [0.539, 1.777, 3.368], [8.031, 2.136, 3.254], [1.491, 4.082, 0.632], [2.598, 0.368, 1.491], [9.386, 7.931, 2.452], [4.904, 1.019, 3.458], [2.72, 1.772, 5.902], [6.365, 9.5, 1.98], [4.909, 2.42, 10.142], [2.636, 4.999, 4.153]]}}, "structure_relaxed_by_dft": {"cubic_cell_side_angstrom": 10.82, "positions_angstrom": {"O": [[5.784, 0.581, 10.283], [4.608, 0.049, 1.679], [7.812, 2.863, 7.717], [0.005, 5.982, 7.212], [2.687, 7.134, 4.105], [5.879, 8.675, 0.036], [9.648, 1.615, 4.541], [4.51, 4.918, 3.448], [5.212, 4.386, 9.336], [2.064, 9.583, 0.444], [7.003, 2.981, 10.099], [7.7, 3.152, 5.108], [3.998, 8.976, 5.854], [4.518, 0.843, 5.474], [1.257, 0.357, 5.288], [1.23, 8.382, 6.081], [5.504, 10.818, 7.671], [10.304, 4.326, 0.679], [8.322, 9.282, 1.272], [1.897, 0.666, 7.686], [10.719, 8.389, 3.932], [9.682, 8.541, 6.91], [0.829, 10.718, 2.676], [8.784, 6.359, 1.386], [3.929, 3.527, 5.59], [1.461, 3.191, 4.777], [7.365, 0.585, 5.694], [5.917, 4.547, 6.996], [0.321, 2.427, 9.826], [7.654, 9.421, 8.85], [10.131, 3.354, 6.552], [9.175, 7.459, 9.362], [5.261, 7.801, 2.439], [2.72, 3.775, 9.808], [9.166, 6.664, 4.173], [9.78, 0.556, 7.203], [10.599, 8.07, 0.647], [5.9, 2.744, 3.496], [8.355, 6.474, 6.396], [4.632, 3.178, 1.109], [1.509, 2.272, 1.549], [5.987, 5.847, 0.562], [2.676, 5.638, 6.342], [7.003, 0.537, 2.655], [8.917, 0.782, 10.502], [7.687, 3.444, 1.708], [5.547, 9.827, 4.024], [7.588, 8.402, 3.487], [6.97, 5.428, 3.806], [2.931, 1.438, 3.472], [9.73, 2.057, 2.058], [0.853, 6.089, 10.348], [8.755, 4.773, 9.578], [3.129, 9.489, 3.132], [0.573, 5.617, 4.855], [6.843, 6.471, 8.633], [1.867, 8.307, 8.517], [0.121, 9.785, 9.375], [4.611, 8.544, 8.611], [1.941, 4.986, 2.295], [6.935, 8.583, 6.305], [3.011, 1.193, 10.391], [5.37, 6.868, 5.137], [3.834, 6.226, 8.423], [1.885, 3.294, 7.359], [3.157, 7.205, 0.054], [3.993, 2.299, 8.169]], "Ta": [[1.948, 2.07, 9.041], [10.389, 7.107, 5.683], [5.943, 10.253, 5.963], [4.284, 8.095, 3.979], [5.832, 9.859, 9.287], [1.557, 8.044, 10.382], [7.054, 4.338, 8.681], [9.76, 6.074, 10.641], [8.824, 1.973, 6.347], [7.298, 7.038, 4.807]], "Ti": [[0.674, 4.485, 6.396], [8.042, 7.681, 7.863]], "Zr": [[4.968, 6.864, 10.031], [3.834, 4.336, 7.658], [5.86, 4.142, 5.016], [3.122, 7.59, 7.105], [9.192, 9.7, 10.289], [0.389, 9.982, 7.413], [9.002, 2.72, 0.174], [1.522, 9.487, 4.23], [5.905, 4.5, 1.934], [0.551, 1.778, 3.369], [8.029, 2.123, 3.259], [1.491, 4.097, 0.636], [2.583, 0.362, 1.483], [9.376, 7.936, 2.454], [4.898, 1.02, 3.428], [2.731, 1.768, 5.905], [6.357, 9.491, 1.952], [4.882, 2.418, 10.141], [2.63, 4.998, 4.15]]}}, "run_times": ["melt and quench on the learned potential PET-MAD-S 1.6, 6 runs (98 to 102 atoms): 4,295 to 6,892 s each on 4 vCPUs (AMD EPYC, Intel Xeon).", "r²SCAN+rVV10 relaxation in VASP, 6 runs (98 to 102 atoms): 314 to 1,309 s each on 16 vCPUs (AMD EPYC, Intel Xeon).", "r²SCAN response to a field in VASP, 4 runs (98 to 102 atoms): 1,410 to 4,029 s each on 16 vCPUs (AMD EPYC, Intel Xeon).", "r²SCAN+rVV10 force constants in VASP, 4 runs (98 to 102 atoms): 504 to 865 s each on 16 vCPUs (AMD EPYC, Intel Xeon).", "r²SCAN+rVV10 elastic constants in VASP, 6 runs (98 to 102 atoms): 874 to 1,567 s each on 16 vCPUs (AMD EPYC, Intel Xeon).", "HSE06 levels in VASP, 4 runs (98 to 102 atoms): 197 to 314 s each on 16 vCPUs (AMD EPYC, Intel Xeon).", "r²SCAN optical spectrum in VASP, 4 runs (98 to 102 atoms): 539 to 1,146 s each on 16 vCPUs (AMD EPYC, Intel Xeon)."]}